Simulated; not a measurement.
{"film": "amorphous InGaZnO₄ of low density (4.75 g/cm³)", "defect": "an oxygen vacancy", "series": "Oxygen vacancies in amorphous InGaZnO₄ of low density (4.75 g/cm³), from site to site", "method": "Plane-wave PAW DFT in our DFT code, at the one k-point (¼, ¼, ¼) and at the film's own fixed lattice. r²SCAN found the structures, with the middle of a smooth cutoff at 330 eV in the searches and then at 540 eV. HSE06, DD-PBE0 and HISS are single points at those structures, at 510 eV. DD-PBE0 has 1/ε∞ = 0.337 of exact exchange, by the film's calculated ε∞, and HISS is a double range-separated hybrid. An even number of electrons was relaxed without spin, and then tested for a lower magnetic state in r²SCAN, but in the hybrids only at saddles with a narrow gap. \"HSE06, relaxed\" is no single point, but has each structure converged again in HSE06. At each charge DFT relaxed starting structures about the site, and for a full shell that stayed there a learned potential proposed more. The lowest form at the site was taken, which needn't be the lowest in the cell. Where hops were searched, it then settled, step by step, into any lower minimum that it reaches with its electrons kept, either over less than 0.2 eV or, if that minimum is no hop away, by a way no higher than its lowest hop. Values are for the settled form unless they say otherwise. A vacancy lies at that O site of the perfect film which is left over when all O are matched to those by the least movement, so it can move while trapped electrons stay on some of the same metals. An ionised one often settles at another site, and its main level then includes that move. Annealing, which wasn't done, would let an ionised one find lower sites and the glass close up further about it, and so raise its levels. A formation energy has the Fermi level at the conduction edge, counts O from ½O₂ and H from ½H₂ at rest, and has Kumagai and Oba's correction for a charge's images. A level (q/q′) is the Fermi level at which those charges tie. Levels are counted from the same method's conduction edge in the perfect cell, with its atoms at rest, so a negative one is in the gap and a positive one in the band. That edge is at Γ, from a 2×2×2 mesh. Electrons that spread over more than a quarter of the atoms are the band's, and give no value. Atoms' shares and charges, lengths and harmonic wavenumbers are r²SCAN's. A free energy adds the ideal gas and three modes for each atom that comes or goes, and no other change in the film's vibrations or edges. To see whether the glass itself had relaxed, each full shell's form was undone, with any missing O put back in the best of up to 25 holes. A form one hop away wasn't, and may include such a gain. It's the end of one of the lowest few hops, and others may end lower. In, Ga and Zn count as bonded to O within 2.65, 2.35 and 2.5 Å, and to H within 2.45, 2.2 and 2.25. A bond to O is broken or made if it passes that by 0.15 Å on both sides. Coordinates are in Å from the O, the vacant site, the H or the middle of two H.", "film's_making": "The film is modelled by 8 cubic, periodic and stoichiometric cells of 168 atoms, with no surface and no hydrogen of their own. A learned potential cooled each from a melt, at 10 K/ps from 1,900 to 700 K, in a swollen box that it then released, which left it less dense, with wider voids. r²SCAN relaxed the cells to zero pressure, though a cube keeps a shear stress of about 1 GPa, and aged them: it put a vacancy (neutral, and +2) or a proton at each O, or a hydride beside each metal atom, relaxed, undid that and relaxed again, and kept any form that was over 0.04 eV lower with no O–O or metal–metal bond. A wider search can still find lower ones. A sputtered or ALD film isn't made so, and its structure may differ.", "known_errors": "At 34 sites r²SCAN's search was repeated with twice the effort and another seed. Of their 60 forms, 49 kept their energy within 0.05 eV. Seven came out lower, by up to 0.4 eV (about 30% of r²SCAN's gap), and four higher, by up to 0.75. Forms in five compositions were relaxed again in cells eight times as large, in r²SCAN at the lower cutoff and with no new search. Some bare vacancies then gave their electrons to the band, and fell by 0.4 to 1.5 eV (30% of r²SCAN's gap or more), so the small cell can hold forms that a film wouldn't. They were all three neutral ones whose filled level lay within 0.3 eV of the conduction edge, three of 13 from there to 0.7, and seven of nine at +1 within 0.6, but none of 13 deeper forms. With electrons kept at the defect, 39 levels moved by 0.05 eV (root mean square; 4% of that gap), and 81 formation energies by 0.06, but 20 others, in which more than five atoms move over 0.5 Å, by 0.18 (15%). At the same structures, 16 r²SCAN levels differed in VASP by 0.04 eV, and 40 formation energies by 0.07 (root mean squares; 3 and 5% of the gap). From each method's conduction edge, 29 levels lay on average 0.57 eV higher in r²SCAN than in the RPA with G₀W₀'s edge, and 0.40 higher in HSE06 (19 and 14% of G₀W₀'s gap). DD-PBE0's and HISS's differed from the RPA's by 2 and 5% of it (root mean squares), though their gaps are 17% wider. Where the ionised vacancy barely stays at its site, how far it settles depends on the search. ", "lab_check": "We found no measured thermodynamic level or formation energy of this defect in an amorphous film, so those and their trends with composition are unchecked. In crystalline ZnO, each method makes the vacancy deep, with no stable +1 charge, as is observed. Its filled level's depth there was 32% (1.0 eV) less than its absorption peak's energy in HSE06, which misses our bar of 0.8 eV, and 9 to 11% less in DD-PBE0 and HISS. With no bar set, 53 neutral vacancies' filled levels in amorphous InGaZnO₄ were compared with the mean optical depths of states in two sorts of transistor, which were put down to vacancies only by comparison with DFT. On average HSE06's were 17 and 31% too shallow, DD-PBE0's 36 and 13% too deep, and HISS's within 15%. HSE06's gap of amorphous InGaZnO₄ is 21% under measured ones, and DD-PBE0's and HISS's are 8 to 9% over.", "cell": {"atoms": "In24 Ga24 Zn24 O96", "side_Å": 13.71, "film's_density_g/cm³": 4.75}, "site": "cell 4, site 149 (InGaZn), an O that was chosen at random, apart from its cell's others", "that_O_in_the_perfect_film": {"its_metals_(and_how_many_O_each_has)": "Ga at 1.85 Å (4 O), Zn at 1.87 Å (4 O), In at 2.12 Å (5 O)", "Bader_charge_e": -1.29, "electron's_potential_energy_over_the_mean_at_O_eV": -0.6, "atoms_within_3.5_Å_xyz": "O 0.00 0.00 0.00; Ga -0.55 -0.48 -1.70; Zn -0.88 0.90 1.38; In 1.63 -0.88 1.03; O 1.02 -0.94 -2.51; O 0.40 -2.71 1.02; O -1.67 0.57 -2.60; O -1.73 -2.03 -1.84; O -2.22 -0.13 2.45; O 0.23 0.84 3.21; Ga 2.71 -0.82 -1.81; O 2.85 0.68 1.74; O 2.79 -2.03 -0.35; Zn -1.02 -3.32 -0.33"}, "cell's_gap_eV": {"r²SCAN": 1.08, "HSE06": 2.24, "DD-PBE0": 3.78, "HISS": 3.04, "HSE06, relaxed": 2.31}, "calculated_static_permittivity_in_the_correction": 8.0, "charges": [{"charge": "+2", "starting_structures": "29, of which 5 went to another place or bonding", "has_settled_at_another_O_site": {"its_metals_(and_how_many_O_each_has)": "Zn at 2.04 Å (4 O), Zn at 2.04 Å (4 O), Zn at 2.06 Å (4 O), In at 2.12 Å (5 O)", "Bader_charge_e": -1.28, "electron's_potential_energy_over_the_mean_at_O_eV": -0.07}, "from_the_chosen_site_Å": 5.38, "film's_change": {"furthest_move": "O by 3.06 Å", "move_over_0.5_Å": "4 O, 1 Ga, 1 Zn and 1 In", "bonds_broken": "1 In–O, 1 Ga–O and 5 Zn–O", "bonds_made": "1 In–O, 2 Ga–O and 3 Zn–O"}, "atoms_within_3.5_Å_xyz": "Zn -1.49 0.82 1.00; O -1.63 -1.08 0.56; Zn 2.43 -0.08 0.45; In -0.07 -2.01 1.46; O 1.67 -1.80 0.43; O 0.03 1.59 1.93; O -2.05 1.69 -0.67; Zn -1.28 1.10 -2.30; Zn -2.71 -1.33 -1.00; O -1.88 -0.69 -2.66; O -0.23 -0.78 3.28; O 2.96 1.63 -0.11; Ga 0.99 0.72 3.19", "formation_energy_eV": {"r²SCAN": 2.75, "HSE06": 3.02, "DD-PBE0": 4.28, "HISS": 3.77, "HSE06, relaxed": 3.08}, "of_which_the_images'_correction_in_r²SCAN_eV": 0.47, "formation_energy_at_the_chosen_site,_before_it_settles_eV": {"r²SCAN": 4.24, "HSE06": 4.46, "DD-PBE0": 5.68, "HISS": 5.25, "HSE06, relaxed": 4.51}}, {"charge": "+1", "starting_structures": "2, of which 1 trapped their charge elsewhere in the film and 1 gave electrons to the conduction band", "no_form": "r²SCAN found none here, and the hybrids weren't tried."}, {"charge": "0", "starting_structures": "28, of which 9 went to another place or bonding", "trapped_electrons": {"in_a_bond_whose_level_is_mixed_with_r²SCAN's_highest_valence_state,_or_lies_under_it": "Ga with 3 O (and gains 0.64 e), Zn with 3 O (and gains 0.54 e)", "closest_of_those_metals": "Ga–Zn at 2.49 Å, against 3.39 in the perfect film"}, "has_settled_at_another_O_site": {"its_metals_(and_how_many_O_each_has)": "Ga at 1.82 Å (4 O), Ga at 1.83 Å (4 O), Zn at 2.10 Å (4 O)", "Bader_charge_e": -1.31, "electron's_potential_energy_over_the_mean_at_O_eV": -0.23}, "from_the_chosen_site_Å": 2.87, "film's_change": {"furthest_move": "O by 1.57 Å", "move_over_0.5_Å": "1 O, 1 Ga and 2 Zn", "bonds_broken": "1 Zn–O", "bonds_made": "1 In–O"}, "atoms_within_3.5_Å_xyz": "O 0.02 0.54 1.46; Ga 1.78 0.25 0.99; Ga -1.87 0.75 1.21; Zn -0.51 -0.48 -2.52; O 2.64 0.04 -0.63; O 0.36 1.22 -2.48; O -2.35 1.48 -0.39; O -0.69 -2.27 -1.56; O -2.77 -0.99 0.69; O 1.93 -1.08 2.35", "trapped_electrons'_Kohn–Sham_level_eV": {"HSE06": -2.07, "DD-PBE0": -3.41, "HISS": -2.64, "HSE06, relaxed": -2.07}, "formation_energy_eV": {"r²SCAN": 3.7, "HSE06": 3.59, "DD-PBE0": 3.78, "HISS": 4.05, "HSE06, relaxed": 3.59}, "formation_energy_at_the_chosen_site,_before_it_settles_eV": {"r²SCAN": 3.85, "HSE06": 3.77, "DD-PBE0": 3.97, "HISS": 4.23, "HSE06, relaxed": 3.76}}], "level_(+2/0)_from_the_conduction_edge_eV": {"r²SCAN": 0.48, "HSE06": 0.28, "DD-PBE0": -0.25, "HISS": 0.14, "HSE06, relaxed": 0.25}, "stable_charge_at_the_conduction_edge,_before_any_hop": {"r²SCAN": "+2", "HSE06": "+2", "DD-PBE0": "0", "HISS": "+2", "HSE06, relaxed": "+2"}, "those_methods_agree_on_it": false, "levels_with_every_charge_at_the_chosen_site_eV": {"(+2/0)": {"r²SCAN": -0.19, "HSE06": -0.34, "DD-PBE0": -0.86, "HISS": -0.51, "HSE06, relaxed": -0.37}}, "note_on_the_runs": "A run of rough relaxations has up to four, with the time of all and the steps of the longest.", "notes": ["A run of this site's repeat in the RPA or G₀W₀ failed, so what rests on it isn't given."], "run_times": ["rough r²SCAN relaxations of a search, in our DFT code, 7 runs (167 atoms): 245 to 590 s each on 8 vCPUs (AMD EPYC).", "relaxations with a learned potential, and not DFT, 2 runs (167 atoms): 4 to 7 s each on one shared H100.", "rough r²SCAN relaxations of a search, in our DFT code, 33 runs (167 to 168 atoms): 90 to 3,729 s each on 4 vCPUs (AMD EPYC, Intel Xeon).", "r²SCAN relaxation and single point, in our DFT code, 4 runs (167 to 168 atoms): 209 to 941 s each on 8 vCPUs (AMD EPYC, Intel Xeon).", "single points in HSE06, DD-PBE0, HISS, with the search for lower states, in our DFT code, 5 runs (167 to 168 atoms): 40 to 63 s each on one H100.", "HSE06 relaxation and single point, in our DFT code, 5 runs (167 to 168 atoms): 23 to 27 s each on one H100.", "r²SCAN relaxation and single point, in our DFT code (167 atoms): 13 s on one H100.", "the molecule O₂ in each method, in our DFT code (2 atoms): 75 s on one H200.", "r²SCAN force constants by finite differences, in our DFT code (168 atoms): 280 s on 8 vCPUs (AMD EPYC).", "single point with r²SCAN, then GW, in our DFT code (168 atoms): 53 s on one H100.", "single point with r²SCAN, then the RPA, in our DFT code (167 atoms): 405 s on one H100.", "rough r²SCAN relaxations of a search, in our DFT code (168 atoms): 8 s on one H200.", "r²SCAN relaxation and single point, in our DFT code (168 atoms): 14 s on one H200.", "single points in r²SCAN, HSE06, DD-PBE0, HISS, with the search for lower states, in our DFT code (168 atoms): 135 s on one H200.", "single points in HSE06, with the search for lower states, in our DFT code (168 atoms): 42 s on one H200."]}